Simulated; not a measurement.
{"formula": "TaW7", "space_group": "P4/mmm", "property": "dilute substitutional solute", "of": {"solute": "Ga"}, "method": {"name": "r²SCAN supercell, relaxed in a fixed cell and corrected for its strain", "program": "dft", "known_error": "In pure non-magnetic metals, plain r²SCAN missed 22 measured heats of solution by 0.13 eV on average and up to 0.5, 32 changes of volume by 0.6 Å³ and up to 3.8, with transition metals' the worst, and 18 bindings with a vacancy by 0.07 eV and up to 0.2, and all three heats at saturation were 0.3 to 0.7 eV too high; no compound was checked."}, "notes": ["One atom of Ga took the place of one of W or Ta in a supercell of 64 atoms that repeats every 11.0 Å, and the atoms were relaxed in the fixed cell. Each of five unlike sites was calculated.", "An element's sites are numbered in the order in which the structure lists them.", "The values leave out spin–orbit coupling."], "values": {"replaces": "W", "site": ["W", "4i", 0, 0.5, 0.2524], "heat_of_solution_from_its_element_eV": 0.84, "chemical_potential_of_the_replaced_atom_for_that_heat_from_its_element_eV": 0.0, "heat_of_solution_at_saturation_eV": 1.07, "change_of_volume_Å3_per_solute_atom": -1.1}, "structure": {"cell": {"a": 4.498, "c": 6.374}, "sites": [["Ta", "1a", 0, 0, 0], ["W", "1b", 0, 0, 0.5], ["W", "1c", 0.5, 0.5, 0], ["W", "1d", 0.5, 0.5, 0.5], ["W", "4i", 0, 0.5, 0.2524]], "relaxed_in": "r²SCAN", "starting_structure": "a calculated one from the Open Quantum Materials Database"}, "ground_state": {"method": "r²SCAN", "program": "dft", "energy_above_hull_meV_per_atom": 2, "magnetic_order": "none"}, "notes_on_the_results": {"notes": ["Its heat of solution on W4 is 0.84 eV, counted from α-Ga (space group Cmce). That is for the growth of the host that favours the solute most, with a chemical potential, counted from the element at 0 K, of 0.00 eV for W, in equilibrium with elemental W. The heat would be 0.89 eV on Ta, 0.92 eV on W2, 1.10 eV on W3 and 1.34 eV on W1, in the growth that favours each. At saturation the heat on W4 is 1.07 eV, with chemical potentials, counted from the elements at 0 K, of −0.23 eV for Ga and 0.00 eV for W, in equilibrium with elemental W, solid TaW₅ from Alexandria and solid Ta₃Ga₂ from the Materials Project. That heat depends on how stable solid TaW₅ really is, for which only a predicted structure was used. The higher the heat at saturation, the less dissolves.", "With the Ga on W4, relaxing moves the nearest atoms: 12 W by under 0.01 Å on average; 2 Ta by 0.01 Å outwards. The Ga ends 0.03 Å off the site, and as nearest neighbours has 12 W at 2.76 to 3.23 Å and 2 Ta at 2.79 Å. By the cell's stress and the host's bulk modulus, each atom of Ga would shrink the crystal by 1.1 Å³, or 7% of a mean atom's volume. This state has no moments, and no run started with one on the solute.", "On Ta the Ga would change the volume by −2.9 Å³, and has 14 W at 2.77 to 3.16 Å. On W2 it would change the volume by −1.1 Å³, and has 10 W at 2.79 to 3.16 Å and 4 Ta at 3.14 Å. On W3 it would change the volume by −1.2 Å³, and has 14 W at 2.77 to 3.15 Å. On W1 it would change the volume by −1.1 Å³, and has 12 W at 2.77 to 3.15 Å and 2 Ta at 3.15 Å.", "No site between the atoms was calculated. Each cell was relaxed again after the Ga had been pushed 0.3 Å off its place, so that no symmetry could hold it. That gained no more than 0.02 eV. A lower form may still have been missed. Zero-point motion and the entropy of vibrations are left out."]}, "run_times": {"this_property": ["Choice of a supercell: 4 s on 16 vCPUs (AMD EPYC).", "r²SCAN single point (8 atoms, 1,536 k-points): 15 s on 4 vCPUs (AMD EPYC 9R45).", "r²SCAN single point, 2 runs (8 atoms, 1,536 k-points): 27 to 29 s each on 4 vCPUs.", "r²SCAN single point, 10 runs (64 atoms): from 39 s (3×3×3 k-mesh, spin-polarised) to 2.3 min (192 k-points) on 16 vCPUs (AMD EPYC), summing to 12 min.", "r²SCAN relaxation in a fixed cell, 15 runs (64 atoms, 3×3×3 k-mesh): from 25 s to 2.4 min (both of those: 5 steps) on 16 vCPUs, summing to 16 min.", "Together these used 7.7 vCPU-hours.", "Its runs, timed or not, include those on the perfect crystal, but not any shared ones behind its elements' energies and its competing phases."]}}